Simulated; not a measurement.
{"fragment": "SiCl", "formula": "SiCl", "covered_by": "Si*, 19 in the cell, or 16.2 a nm²", "face": "CoSi(100)", "about": "Part of a network of reactions for the thermal atomic layer deposition of CoSi on itself. The slab was cut from the crystal at rev-vdW-DF2's lattice (a = 4.419 Å), and is 7.5 Å thick, with its lowest 50% of atoms held and Co and Si outermost. In rev-vdW-DF2 it had the lowest surface energy, by only 1 to 3%, of 29 endings of 6 low-index faces that aren't polar, each in its smallest cell, at chemical potentials midway between those of the film's equilibria with its two neighbouring solids. In rev-vdW-DF2's tests of this slab with Cl, CO and an adatom, a finer k-mesh than the energies' moved an energy of adsorption by up to 0.008 eV (0.5%), a wider cell (where the site was the same) by 0.005 eV (0.3%), and more held layers by 0.01 eV (0.7%), where the percentages are of those energies' mean size. The clean slab has no moment in rev-vdW-DF2, but r²SCAN+rVV10 has a magnetic state that is 20 meV an atom lower, which isn't used.", "method": "Plane-wave PAW DFT in our DFT code. rev-vdW-DF2 made the structures and vibrations, from starts that learned potentials proposed, and r²SCAN+rVV10, optB88-vdW and RPBE are single points on those structures. optB88-vdW is close kin to rev-vdW-DF2, so their agreement shows little. RPBE has no dispersion, so it binds large fragments too weakly, to the slab and to each other. A star marks what is adsorbed. Energies are electronic, with no zero-point energy unless they say so. PET-MAD ran with D3 dispersion. The slab is Co48Si48, with its lowest 48 atoms held, in a cell of 1.17 nm² by 27.5 Å, with a dipole correction. Its k-mesh is 2×2 shifted for structures and 3×3 for energies, which are extrapolated from a Gaussian smearing of 0.2 eV. Each energy had a search for lower electronic states. rev-vdW-DF2's also tested for a magnet, and the other methods have spin only where it found one. In a bond or a structure the slab's atoms are marked (s) and the layer's (l), and z is from the slab's highest atom under the layer alone. Atoms count as bonded within 1.22 times the sum of their covalent radii plus 0.1 Å, and hollows of different stacking aren't told apart. Wavenumbers are with the slab held still, so by the reduced mass the stretch of a bond to one of its atoms is too low, by up to about half where that atom is much the lighter. The layer is held still too, so the stretch of a heavy atom's bond to one of its light atoms can be several times too low. The layer serves as the surface. Its atoms stay near their places in the lowest arrangement found in which all touch the slab, and none of the slab's moves by over about 1.8 Å. Each energy is taken against that layer alone. Whatever the equation names is added to the whole layer. Whether such a layer would form, or last at a process's temperature, isn't tested here.", "the_layer_alone_in_rev-vdW-DF2": {"copies_by_their_bonds": {"Si to 1 Co and 1 Si": 6, "Si to 2 Co and 2 Si": 3, "Si to 1 Co": 3, "Si to 1 Si": 3, "Si to 2 Co and 3 Si": 2, "Si to 1 Co and 2 Si": 1, "Si to 2 Co and 1 Si": 1}, "contacts_of_bonding_length_between_copies": {"Si–Si": 30}}, "known_errors": ["Against 9 binding energies of H, O and small molecules on Ru, Rh and Ir, derived from measurements, the mean absolute error was 0.33 eV (29% of the mean size) in rev-vdW-DF2, 0.49 (43%) in r²SCAN+rVV10, 0.33 (29%) in optB88-vdW and 0.29 (25%) in RPBE. In rev-vdW-DF2, all of them were too strong. RPBE's error is mostly that of NH₃ and two alkanes, which it binds too weakly or not at all. In rev-vdW-DF2, 7 differences between them of over 0.2 eV (0.61 on average) were 25% off, and 100% had the right sign. So rev-vdW-DF2 missed our pass mark (0.2 eV and 25%, with differences under 50% off and 85% right in sign). Trends between faces are barely tested. No measured case had a halogen, a precursor or a large ligand, or was on Mo or a compound.", "That check is of clean faces. Among spectators only two values were checked, water's binding among O on Ru and CO's barrier to burning among O on Rh (with 0.44 of a layer, against the measured 0.5), and the mean absolute error was 0.18 eV (20% of the mean size) in rev-vdW-DF2, 0.33 (37%) in r²SCAN+rVV10, 0.18 (21%) in optB88-vdW and 0.27 (30%) in RPBE. These are too few for a pass.", "A lower arrangement may exist. A fragment that is no step's reactant has seldom had such a start.", "Of 161 random states and tops on covered faces, a search twice as long from another seed found one lower by over 0.1 eV for 29 (18%), by 1.12 eV at most, and only a higher one for 25. It found one for 1 of the 2 that had none.", "In 14 random cases with no spin in the narrower cells, VASP's r²SCAN+rVV10 gave the saddles' heights over their two ends within 0.008 eV of this program's on average (1.0% of their mean size), and 0.04 eV at worst."], "search": "The learned potential PET-MAD relaxed 40 starts, and then 16 changes to the lowest. Another learned potential relaxed the lowest again, with more starts. DFT relaxed 3 of the proposed structures.", "reaction": "SiH4(g) + HCl(g) → SiCl* + 2.5 H2(g)", "its_energy_eV": {"covered": {"r²SCAN+rVV10": -2.01, "optB88-vdW": -1.95, "RPBE": -1.48, "signs": "agree"}, "clean": {"rev-vdW-DF2": -1.51, "r²SCAN+rVV10": -1.51, "optB88-vdW": -1.4, "RPBE": -0.83}}, "rise_from_the_clean_face_eV": {"r²SCAN+rVV10": -0.5, "optB88-vdW": -0.55, "RPBE": -0.64, "signs": "agree"}, "in_rev-vdW-DF2": {"bonded": "Si to 4 Si", "bonded_on_the_clean_face": "Si to 2 Co and 3 Si; Cl to 1 Co", "bonds_to_the_slab_Å": {"Si1–Si(l)": [2.36, 2.43, 2.45, 2.65]}, "own_bonds_Å": {"Si1–Cl2": 2.09}, "bader_charge_e": 0.02, "bader_charges_e": {"Si1": 0.75, "Cl2": -0.73}, "work_function_eV": {"the_layer_alone": 4.51, "with_it": 4.86}, "wavenumbers_cm-1": "56 60 169 259 297 512", "structure_Å": "Si1 0.00 0.00 3.52; Cl2 -0.54 -0.34 5.51; Si(l) 2.02 0.92 2.71; Si(l) -1.36 1.56 2.24; Si(l) 0.05 -1.90 1.97; Si(l) 0.48 0.41 0.94"}, "doubts": ["Some of these results are doubtful; see the notes after them."], "notes_on_the_results": {"doubts": ["SiCl* moves distant atoms of the slab or the layer by up to 1.22 Å, so its energy may include a change of the face itself.", "In rev-vdW-DF2 1 of 3 starts of SiCl* didn't stay as they were. The lowest of those moved an atom of the surface by 1.6 Å, 0.10 eV below the given state, which may be short-lived.", "The layer itself may not last. In rev-vdW-DF2 a structure of it in which a copy rose out of contact with the slab lay 0.44 eV lower, and was set aside."]}, "run_times": ["a search for a fragment's layers with the learned potential PET-MAD (120 atoms): 4,148 s on 16 vCPUs (AMD EPYC).", "anneals by molecular dynamics, and relaxations with a learned potential, and not DFT (115 atoms): 154 s on one shared H100.", "relaxations with a learned potential, and not DFT, 2 runs (115 to 117 atoms): 2 to 9 s each on one shared H100.", "rev-vdW-DF2 relaxation of a slab in our DFT code, 8 runs (115 to 117 atoms): 104 to 410 s each on 16 vCPUs (AMD EPYC, Intel Xeon).", "rev-vdW-DF2 single point on a slab in our DFT code, with a search for lower electronic states, 4 runs (115 to 117 atoms): 35 to 1,316 s each on 16 vCPUs (AMD EPYC, Intel Xeon).", "a search for a fragment's poses with the learned potential PET-MAD (117 atoms): 276 s on 16 vCPUs (Intel Xeon).", "r²SCAN+rVV10 single point on a slab in our DFT code, with a search for lower electronic states, 2 runs (115 to 117 atoms): 249 to 426 s each on 16 vCPUs (AMD EPYC, Intel Xeon).", "optB88-vdW single point on a slab in our DFT code, with a search for lower electronic states, 2 runs (115 to 117 atoms): 50 to 83 s each on 16 vCPUs (AMD EPYC, Intel Xeon).", "RPBE single point on a slab in our DFT code, with a search for lower electronic states, 2 runs (115 to 117 atoms): 56 to 80 s each on 16 vCPUs (AMD EPYC, Intel Xeon).", "rev-vdW-DF2 force constants of an adsorbate by finite differences in our DFT code (117 atoms): 291 s on 16 vCPUs (Intel Xeon)."]}